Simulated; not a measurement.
{"formula": "CeNb2VO8", "space_group": "Cmmm", "property": "band gap", "method": {"name": "HSE06, without phonons or spin–orbit coupling", "program": "dft", "known_error": "In our tests on 44 magnetic insulators of 3d metals, HSE06 missed the measured gap, mostly an edge of absorption, by 0.7 eV on average, and was usually too wide."}, "notes": ["HSE06 can hold up moments and open a false gap in a compound that is really a metal, as many with one d electron or a mixed valence are.", "Coordinates of k are in the reciprocal axes of the conventional cell.", "The remaining notes are on the crystal's structure and ground state.", "r²SCAN+U can choose the wrong magnetic order, or give one to a crystal that really has none."], "caution": "The crystal's structure or ground state is in some doubt; see the notes after the results.", "values": {"band_gap_eV": 0.35, "gap_type": "direct", "valence_top_at": "zone-boundary point k = (0, 0, 0.5)", "conduction_bottom_at": "zone-boundary point k = (0, 0, 0.5)", "least_direct_gap_eV": 0.35, "sizes_of_the_largest_moments_within_atomic_spheres_μB": {"V": 1.5, "Ce": 0.92}}, "structure": {"cell": {"a": 6.74, "b": 6.988, "c": 6.382}, "sites": [["Ce", "2a", 0, 0, 0], ["Nb", "4l", 0, 0.5, 0.2617], ["V", "2d", 0, 0, 0.5], ["O", "4i", 0, 0.3276, 0], ["O", "4j", 0, 0.303, 0.5], ["O", "8o", 0.2123, 0, 0.283]], "relaxed_in": "r²SCAN+U (U = 1 eV on Ce and 1 eV on V)", "starting_structure": "a calculated one from the Alexandria database"}, "ground_state": {"method": "r²SCAN+U", "program": "dft", "energy_above_hull_meV_per_atom": 148, "band_gap_eV": 0.0, "magnetic_order": "ferromagnetic", "kind_of_order_is_decided_in_this_method": false}, "notes_on_the_results": {"notes": ["Both edges belong to the majority spin.", "The remaining notes are on the crystal's structure and ground state.", "The magnetic order is undecided, since the lowest states are too close to rank with confidence.", "The ground state's Fermi level lies about 0.3 eV above a gap of about 0.7 eV, with 1 electron between them for every 12 atoms.", "The crystal comes out as a metal with its U, which suits insulators: a U favours moments, and an order of charges or orbitals that would open a gap can be missed."]}, "run_times": {"this_property": ["HSE06 single point with band energies, 3 runs (12 atoms, 108 k-points, spin-polarised): from 5.6 min to 17 min (both of those: bands at 10 k-points) on 16 vCPUs (Intel Xeon), summing to 35 min.", "PBEsol+U single point, 3 runs (12 atoms, 3×3×3 k-mesh, spin-polarised): 3 to 16 s each on 4 vCPUs (AMD EPYC), summing to 27 s.", "PBEsol+U search for the lowest filling of the orbitals (12 atoms, 3×3×3 k-mesh, spin-polarised, light settings): 59 s on 4 vCPUs (AMD EPYC).", "Together these used 9.5 vCPU-hours."]}}